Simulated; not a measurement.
{"formula": "CoRuAsO6", "space_group": "P-31c", "property": "Mössbauer parameters", "of": {"nucleus": "99Ru"}, "method": {"name": "r²SCAN", "program": "dft", "known_error": "In our tests its isomer shifts missed 11 measured ones by 0.06 mm/s on average, of a range of 1.9."}, "notes": ["The parameters are for atoms at rest. Velocities are for the γ ray of 89.4 keV. They are calculated without the U, on the structure and in the magnetic order that r²SCAN+U gave. The coupling is eQVzz, for the excited level's tabulated quadrupole moment Q of +231 mb (Stone, IAEA, INDC(NDS)-0833, 2021).", "The hyperfine field rests on the calculated magnetic order, leaves out its orbital and dipolar parts, which can be as large, and isn't given as a value. In our tests on two oxides, with parallel spins, it was 0.9 and 2.9 times the measured one.", "The isomer shift is against Ru metal, from the density at the nucleus by a straight line that is fitted to the measured shifts of 11 sites. Four of those are complex ions, which we calculated in salts of our own choice. We haven't compared this nucleus's calculated couplings with measured ones.", "The gradients are those of the magnetic state, whose order, uneven filling of the orbitals or slight distortion can give a site a gradient or an asymmetry that the structure's symmetry forbids.", "The gradient at Ru depends on how its open d shell is filled, which spin–orbit coupling, left out here, can change. In our tests on four salts of Fe with nearly degenerate d orbitals, the splittings were mostly 1.6 to 3 times too large.", "The remaining notes are on the crystal's structure and ground state.", "r²SCAN+U can choose the wrong magnetic order, or give one to a crystal that really has none."], "caution": "The crystal's structure or ground state is in some doubt; see the notes after the results.", "values": {"sites": {"Ru": {"isomer_shift_mm_per_s": 0.03, "quadrupole_coupling_mm_per_s": 0.29, "Vzz_1e21_V_per_m2": 3.73, "asymmetry": 0.27, "Vzz_axis": "at 54° to its shortest bond (to O)", "contact_hyperfine_field_T": null}}}, "structure": {"cell": {"a": 4.949, "c": 8.8}, "sites": [["Co", "2b", 0, 0, 0], ["Ru", "2c", "1/3", "2/3", 0.25], ["As", "2d", "2/3", "1/3", 0.25], ["O", "12i", 0.0163, 0.3642, 0.6349]], "relaxed_in": "r²SCAN+U (U = 2.3 eV on Co)", "starting_structure": "a calculated one from the Alexandria database"}, "ground_state": {"method": "r²SCAN+U", "program": "dft", "energy_above_hull_meV_per_atom": 32, "magnetic_order": "antiferromagnetic", "kind_of_order_is_decided_in_this_method": false}, "notes_on_the_results": {"notes": ["At Ru the calculation gives a contact hyperfine field of size 41.0 T.", "By Löwdin's projections, Ru's d orbitals hold 5.99 electrons, and dxy + dx²−y² − (dxz + dyz)/2 − dz² is −0.03, with z along the axis of Vzz. These counts move charge from anions to cations, so they compare only between sites with like neighbours, and to about 0.03 electron. A positive imbalance makes Vzz more positive, but uneven p orbitals, which aren't counted, often outweigh it.", "The remaining notes are on the crystal's structure and ground state.", "The magnetic order is undecided, since the states that were compared may fill their orbitals differently.", "In its magnetic order, a distortion strains the crystal by up to 0.2%, which is averaged out in the structure that is given.", "The electrons with a U may settle in several states, and this is the lowest that a search found in this cell.", "The crystal has moments on Ru, which has no U, and in our tests on such compounds the gap in r²SCAN+U was typically a third of HSE06's.", "The ground state leaves out spin–orbit coupling, which is strong on Ru, and can change or remove the moments, and with them the order and any gap."]}, "run_times": {"this_property": ["r²SCAN single point, 3 runs (36 atoms, spin-polarised): from 39 s (24 k-points) to 2.0 min (108 k-points) on 16 vCPUs, summing to 4.5 min.", "r²SCAN single point with electric field gradients (36 atoms, 108 k-points, spin-polarised): 1.7 min on 16 vCPUs (AMD EPYC).", "Together these used 99 vCPU-minutes."]}}